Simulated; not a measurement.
{"formula": "ZnS", "space_group": "P6_3mc", "property": "the elastic constants, and the bulk, shear and Young's moduli, in a hybrid", "method": {"name": "small strains in a hybrid, starting from the crystal as relaxed in HSEsol", "program": "dft", "run_in": "HSEsol", "as_run": ["The DFT code strained the relaxed crystal in HSEsol. Its stresses are corrected for a coarse k-mesh by runs of r²SCAN."], "in_general": "The crystal is strained slightly along each independent direction, in the hybrid that relaxed it and its own magnetic order. Each cell's atoms are relaxed on a coarse k-mesh, and r²SCAN's change of stress on a fine one corrects for that, except in a magnetic or correlated insulator, or where a strain nearly closes r²SCAN's gap. The moduli are Hill's means at 0 K. The DFT code relaxes the crystal and each strained cell's atoms, and gives the stresses. Our own scripts combine them and fit the constants."}, "notes": ["The DFT code strained the relaxed crystal in HSEsol. Its stresses are corrected for a coarse k-mesh by runs of r²SCAN."], "structure": {"cell": {"a": 3.791, "c": 6.209}, "sites": [["Zn", "2b", "1/3", "2/3", 0], ["S", "2b", "1/3", "2/3", 0.3747]], "relaxed_in": "HSEsol", "starting_structure": "a measured one from the Crystallography Open Database"}, "values": {"bulk_modulus_in_GPa": 81, "shear_modulus_in_GPa": 35, "Young's_modulus_in_GPa": 92}, "notes_on_the_results": {"notes": ["Elastic constants in GPa (atoms relaxed under strains of about 1%, x along a and y in the plane of a and b): C₁₁ = 130, C₁₂ = 61.8, C₁₃ = 48.5, C₃₃ = 154, C₄₄ = 29.7.", "A polycrystal, by Hill's mean: bulk modulus 81.3 GPa, shear modulus 35.1 GPa, Young's modulus 92.1 GPa, Poisson's ratio 0.31.", "Held at the hybrid's lattice and not its own, and with its atoms relaxed, r²SCAN gives a bulk modulus of 83.0 GPa and a shear modulus of 35.2 GPa."]}, "run_times": {"this_calculation": ["r²SCAN relaxation in a fixed cell for the elastic constants, 5 runs (4 atoms, 320 k-points, 3 steps): 7 to 19 s each on 4 vCPUs (AMD EPYC), summing to 60 s.", "HSEsol relaxation in a fixed cell for the elastic constants, 4 runs (4 atoms, 75 k-points): from 4 s (1 step) to 17 s (2 steps) on 16 vCPUs (AMD EPYC), summing to 33 s.", "r²SCAN single point for the elastic constants, 8 runs (4 atoms): from 1 s (75 k-points) to 4 s (320 k-points) on 4 vCPUs (AMD EPYC), summing to 18 s.", "Together these used 14 vCPU-minutes."]}}